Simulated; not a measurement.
{"formula": "Na2InAlTe4", "space_group": "I-4", "property": "band gap", "method": {"name": "HSE06, without phonons or spin–orbit coupling, but for the values that name the coupling", "program": "dft", "known_error": "In our tests on 150 semiconductors to which it gave 1 to 4 eV, HSE06 missed the measured gap by 0.3 eV on average, and was up to about 1 eV too narrow in ionic ones."}, "notes": ["The change that spin–orbit coupling makes to the gap is from HSE06 made self-consistent with it.", "In our tests on 16 gaps under 4 eV, HSE06 with the coupling was 0.2 eV narrower than measured on average, and it can be 1 eV narrower in an ionic crystal."], "values": {"band_gap_eV": 2.54, "gap_type": "direct", "valence_top_at": "Γ", "conduction_bottom_at": "Γ", "least_direct_gap_eV": 2.54, "band_gap_with_spin_orbit_eV": 2.34, "least_direct_gap_with_spin_orbit_eV": 2.34}, "structure": {"cell": {"a": 7.231, "c": 10.708}, "sites": [["Na", "2a", 0, 0, 0], ["Na", "2c", 0, 0.5, 0.25], ["In", "2b", 0, 0, 0.5], ["Al", "2d", 0, 0.5, 0.75], ["Te", "8g", 0.2067, 0.2615, 0.6314]], "relaxed_in": "r²SCAN+rVV10", "starting_structure": "a calculated one, made by putting other elements into a structure from the Materials Project or the Crystallography Open Database and relaxing it with the learned potential PET-OMat"}, "ground_state": {"method": "r²SCAN+rVV10", "program": "dft", "energy_above_hull_meV_per_atom": 14, "band_gap_eV": 2.2, "band_gap_with_spin_orbit_eV": 2.03, "magnetic_order": "none"}, "run_times": {"this_property": ["HSE06 single point with band energies, 2 runs (8 atoms): 11 s (16 k-points, bands at 1 k-point) and 39 s (4×4×4 k-mesh, bands at 3 k-points) on 16 vCPUs (AMD EPYC).", "HSE06+SOC single point with band energies (8 atoms, 16 k-points, bands at 1 k-point): 89 s on 16 vCPUs (AMD EPYC).", "Together these used 37 vCPU-minutes."]}}